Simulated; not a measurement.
{"formula": "V2O5", "space_group": "Cc", "property": "Seebeck coefficient against doping and temperature", "of": {"carriers": "holes"}, "method": {"name": "Boltzmann equation at a constant relaxation time, on HSE06's bands with spin–orbit coupling, as our own script fitted them to its levels and r²SCAN's", "program": "The DFT code and BoltzTraP2 26.3.1", "known_error": "In our only tests with gaps over 1 eV in r²SCAN, on three oxides and TiCoSb, whose gaps reach 2.2 eV, it fell short of all 14 measured coefficients, typically by a third."}, "notes": ["BoltzTraP2 interpolated the bands from 260 k-points that symmetry leaves distinct, and misses further points near the edges by about 1 meV.", "Each mass is that of one parabolic band with as many holes and the same conductivity or Seebeck coefficient.", "The values without an axis are for grains of all orientations side by side. In so low a symmetry the axes are the conductivity's principal ones, which are found anew at each doping and temperature.", "While one sign of carrier conducts, the coefficient depends on how the relaxation time changes with energy, and not on its length. The second set of values has scattering in proportion to the density of states, which in doped crystals missed measurements by more, nearly always falling short, and sometimes had the wrong sign.", "Doping only moves the Fermi level in the static crystal's bands, which is crude at 10²¹ per cm³. Phonon drag and polarons are left out, and whether the crystal can be so doped or so heated isn't calculated.", "The remaining notes are on the crystal's structure and ground state.", "The gap in r²SCAN is typically 20 to 30% too narrow, by our tests."], "caution": "Some of these results are doubtful; see the notes after them.", "values": {"net_doping_per_cm3": [1e+18, 1e+19, 1e+20, 1e+21], "seebeck_coefficient_microvolt_per_K": {"300 K": [673, 475, 280, 108], "600 K": [752, 554, 356, 164], "900 K": [794, 595, 397, 202]}, "seebeck_coefficient_with_scattering_by_density_of_states_microvolt_per_K": {"300 K": [615, 418, 227, 67], "600 K": [700, 501, 304, 115], "900 K": [745, 547, 349, 155]}, "seebeck_coefficient_by_axis_microvolt_per_K": {"best conducting": {"300 K": [676, 478, 284, 111], "600 K": [757, 558, 361, 169], "900 K": [798, 600, 402, 207]}, "second": {"300 K": [675, 477, 282, 108], "600 K": [752, 554, 356, 163], "900 K": [792, 594, 396, 200]}, "third": {"300 K": [664, 466, 271, 101], "600 K": [743, 545, 347, 156], "900 K": [785, 586, 388, 193]}}, "conductivity_over_relaxation_time_1e18_per_ohm_m_s": {"300 K": [0.012, 0.12, 1.2, 11], "600 K": [0.0098, 0.098, 0.98, 8.9], "900 K": [0.0077, 0.077, 0.76, 7.0]}, "conductivity_over_relaxation_time_by_axis_1e18_per_ohm_m_s": {"best conducting": {"300 K": [0.016, 0.16, 1.6, 15], "600 K": [0.014, 0.14, 1.4, 13], "900 K": [0.011, 0.11, 1.1, 10]}, "second": {"300 K": [0.011, 0.11, 1.1, 10], "600 K": [0.0091, 0.091, 0.9, 8.2], "900 K": [0.007, 0.07, 0.7, 6.4]}, "third": {"300 K": [0.0085, 0.085, 0.83, 7.4], "600 K": [0.0066, 0.066, 0.65, 5.8], "900 K": [0.005, 0.049, 0.49, 4.4]}}, "fermi_level_below_the_valence_band_top_eV": {"300 K": [-0.14, -0.08, -0.01, 0.08], "600 K": [-0.33, -0.21, -0.09, 0.05], "900 K": [-0.56, -0.38, -0.2, 0.0]}, "conductivity_mass_in_electron_masses": {"300 K": [2.4, 2.4, 2.4, 2.6], "600 K": [2.9, 2.9, 2.9, 3.2], "900 K": [3.7, 3.7, 3.7, 4.0]}, "seebeck_mass_in_electron_masses": {"300 K": [4.0, 4.0, 4.0, 3.9], "600 K": [3.7, 3.7, 3.7, 3.5], "900 K": [3.4, 3.4, 3.4, 3.3]}, "highest_power_factor_over_relaxation_time_1e10_W_per_m_K2_s": {"300 K": 14, "600 K": 24, "900 K": 28}, "doping_at_that_power_factor_per_cm3": {"300 K": 6e+20, "600 K": 9e+20, "900 K": 1e+21}, "seebeck_coefficient_at_that_power_factor_microvolt_per_K": {"300 K": 144, "600 K": 177, "900 K": 202}, "gap_of_these_bands_eV": 2.98}, "structure": {"cell": {"a": 7.603, "b": 7.31, "c": 7.568, "beta": 116.41}, "sites": [["V", "4a", 0, 0.1266, 0], ["V", "4a", 0.2024, 0.2708, 0.7061], ["O", "4a", 0.1191, 0.2632, 0.9038], ["O", "4a", 0.1623, -0.0197, 0.1732], ["O", "4a", 0.3306, 0.5039, 0.3222], ["O", "4a", 0.3906, 0.245, 0.6119], ["O", "4a", 0.5167, 0.1575, 0.0203]], "relaxed_in": "r²SCAN", "starting_structure": "a calculated one from the Open Quantum Materials Database"}, "ground_state": {"method": "r²SCAN", "program": "dft", "energy_above_hull_meV_per_atom": 15, "magnetic_order": "none"}, "notes_on_the_results": {"notes": ["The bands are r²SCAN's, corrected by a fit to HSE06's own levels at 42 k-points. Near the edges the fit misses a point that is left out of it by about 4 meV, on average.", "The bands have a gap of 2.98 eV, against a gap of 1.90 eV in r²SCAN with spin–orbit coupling.", "Within 0.3 eV of their top, the valence bands have maxima at the zone-boundary point k = (0.5, 0.5, −0.5) (2 valleys) and at the zone-boundary point k = (0, 0, 0.5) (one valley, 0.18 eV lower). Here k is in the reciprocal axes of the conventional cell. Valleys with a barrier of under 15 meV between them count as one.", "The highest power factor is sought among the dopings of 10¹⁷ to 10²¹ per cm³ that give the coefficient the carriers' own sign, and leave the Fermi level within 0.5 eV of the gap. At 900 K it is still rising at one of those limits.", "The remaining notes are on the crystal's structure and ground state.", "The crystal lies 15 meV per atom above another structure of this formula, one from our own calculations in space group P4/n."]}, "run_times": {"this_property": ["r²SCAN+SOC single point with band energies, 5 runs (14 atoms, 63 k-points): from 16 s (bands at 25 k-points) to 35 s (bands at 102 k-points) on 16 vCPUs (AMD EPYC), summing to 2.1 min.", "Gaussian-process model of a hybrid's correction to the bands, 3 runs: 1 to 3 s each on 4 vCPUs (AMD EPYC), summing to 6 s.", "HSE06+SOC single point with band energies, 2 runs (14 atoms, 30 k-points, light settings): 2.0 min (bands at 12 k-points) and 2.7 min (bands at 18 k-points) on 16 vCPUs (AMD EPYC).", "BoltzTraP2, band interpolation and Boltzmann transport (14 atoms, 22 bands, 260 irreducible k-points): 7 s on 4 vCPUs (AMD EPYC).", "BoltzTraP2, band interpolation and search for valleys (14 atoms, 22 bands, 260 irreducible k-points): 3 s on 4 vCPUs (AMD EPYC).", "Together these used 1.8 vCPU-hours."]}}